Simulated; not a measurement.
{"formula": "C20H18O8", "space_group": "P-1", "property": "orbital make-up of the electronic states", "method": {"name": "r²SCAN+rVV10, with Löwdin's projections of the states", "program": "our DFT code", "known_error": "In our tests on 61 crystals, our DFT code and VASP agreed within 0.05 eV on a centre and 1 point on a share nine times in ten, but another choice of orbitals often changes a share by 10 to 60% of itself, and typically moves a centre by 0.1 eV, or by 0.3 for an early metal's d and 0.7 for a metal's p."}, "notes": ["Our DFT code projects the states on free atoms' orbitals, made orthogonal by Löwdin's method, and our own script averages over energy, so counts and shares are approximate.", "A shell's centre is the mean energy of the middle 80% of its filled states, over all its element's atoms, and its marks are the means around their 10% and 90% points. Its count includes its share of the bonds, so a formally empty shell has one too.", "What a shell has below the lowest energy that is counted, as in the 2s bands of N, O and F, is left out, so its count can be short.", "Energies are from the valence-band top, and states are counted down to −12 eV. A shell may have gaps between its marks, so its centre is a mean and needn't be a level. Weight in a distant band can pull a mark far out, and the centre too.", "The shares of the highest filled and the lowest empty state are means over any states that are degenerate with them. Those within 0.3 eV can differ, since a flatter band nearby can outweigh that state.", "The rest of the states lies in shells that aren't named, such as most elements' outer s, or in no orbital, as between the atoms."], "caution": "The crystal's structure or ground state is in some doubt; see the notes after the results.", "structure": {"cell": {"a": 6.622, "b": 7.678, "c": 9.201, "alpha": 66.39, "beta": 69.65, "gamma": 81.24}, "sites": [["C", "2i", 0.0023, 0.3131, 0.1763], ["C", "2i", 0.0136, 0.8544, 0.4422], ["C", "2i", 0.0312, 0.5367, 0.7572], ["C", "2i", 0.1806, 0.0533, 0.5175], ["C", "2i", 0.1881, 0.7386, 0.8498], ["C", "2i", 0.1969, 0.9069, 0.4588], ["C", "2i", 0.225, 0.4521, 0.7194], ["C", "2i", 0.3087, 0.9145, 0.962], ["C", "2i", 0.3839, 0.6526, 0.809], ["C", "2i", 0.4115, 0.5114, 0.7381], ["H", "2i", 0.0286, 0.7413, 0.3967], ["H", "2i", 0.1101, 0.5024, 0.2565], ["H", "2i", 0.2512, 0.339, 0.6722], ["H", "2i", 0.2372, 0.018, 0.0191], ["H", "2i", 0.3232, 0.0923, 0.5292], ["H", "2i", 0.3609, 0.7865, 0.0499], ["H", "2i", 0.3855, 0.7188, 0.379], ["H", "2i", 0.4452, 0.9736, 0.8499], ["H", "2i", 0.4757, 0.3125, 0.1735], ["O", "2i", 0.1409, 0.8676, 0.9185], ["O", "2i", 0.1795, 0.2381, 0.1371], ["O", "2i", 0.3874, 0.8195, 0.4237], ["O", "2i", 0.4065, 0.5636, 0.3055]], "relaxed_in": "r²SCAN+rVV10", "starting_structure": "a measured one from the Crystallography Open Database"}, "values": {"filled_shells": {"C 2p": {"electrons_per_atom": 2.6, "centre_eV": -5.43, "lower_mark_eV": -9.5, "upper_mark_eV": -1.5}, "H 1s": {"electrons_per_atom": 0.6, "centre_eV": -6.08, "lower_mark_eV": -10.0, "upper_mark_eV": -3.2}, "O 2p": {"electrons_per_atom": 4.4, "centre_eV": -4.47, "lower_mark_eV": -8.4, "upper_mark_eV": -1.2}}, "shares_within_0.3_eV_of_the_valence_band_top_percent": {"C 2p": 62, "O 2p": 36, "the rest": 1}, "shares_within_0.3_eV_of_the_conduction_band_bottom_percent": {"C 2p": 59, "O 2p": 39, "the rest": 2}, "shares_of_the_highest_filled_state_percent": {"C 2p": 62, "O 2p": 36, "the rest": 1}, "shares_of_the_lowest_empty_state_percent": {"C 2p": 59, "O 2p": 39, "the rest": 2}}, "ground_state": {"method": "r²SCAN+rVV10", "program": "our DFT code", "energy_above_hull_meV_per_atom": 277, "magnetic_order": "none"}, "notes_on_the_results": {"notes": ["The remaining notes are on the crystal's structure and ground state.", "Its volume ends 9% smaller than in the measured structure from which it began. The calculation leaves out thermal and zero-point expansion.", "In our tests on crystals of molecules, so narrow a gap in r²SCAN+rVV10 was typically 25 to 40% narrower than HSE06's, which may itself be too narrow."]}, "run_times": {"this_property": ["Our DFT code, r²SCAN+rVV10 single point with density of states (46 atoms, 80 k-points, 504-point k-mesh for the density of states): 86 s on 16 vCPUs (AMD EPYC)."]}}